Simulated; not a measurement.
{"formula": "FrCuCl6", "space_group": "P-1", "property": "spin–orbit splittings at the band edges", "method": {"name": "r²SCAN with spin–orbit coupling", "program": "dft", "known_error": "In our tests on 11 semiconductors with no atom heavier than tellurium, r²SCAN's split-off energies were typically 5% under the measured ones (in Carrier and Wei, arXiv:cond-mat/0403409), while its gaps are usually too narrow, and its spin splittings have had only one test against measurement (Sakano et al., arXiv:1205.3005)."}, "notes": ["The bands, and so the gap, were made self-consistent with spin–orbit coupling, with no atom moved.", "The crystal has an inversion, which with time reversal keeps every level twofold, so no band's spins are split.", "Coordinates of k are in the reciprocal axes of the conventional cell.", "The remaining notes are on the crystal's structure and ground state.", "Nearly all the compounds of Fr from which the hull is built are copies of like elements' compounds, so a missing competing phase is likelier than usual.", "r²SCAN binds monovalent Cu in halides too weakly against divalent Cu and the metal, by 0.3 to 0.5 eV for each Cu atom in our tests against measurement. So it makes the real CuCl, CuBr and CuI unstable, and halides with less Cu too stable.", "r²SCAN+rVV10 puts Cu's and Ag's filled d levels too high, so such a compound's gap is typically 1 to 2 eV too narrow, and can close."], "structure": {"cell": {"a": 5.955, "b": 6.958, "c": 6.6, "alpha": 75.85, "beta": 98.19, "gamma": 68.29}, "sites": [["Fr", "1a", 0, 0, 0], ["Cu", "1f", 0.5, 0, 0.5], ["Cl", "2i", 0.181, 0.4273, 0.0974], ["Cl", "2i", 0.3199, 0.7901, 0.616], ["Cl", "2i", 0.3579, 0.1971, 0.6997]], "relaxed_in": "r²SCAN+rVV10", "starting_structure": "a guess, made by putting other elements into another crystal's structure, with its cell estimated from like compounds, by learned potentials and a fit to DFT's volumes"}, "values": {"r²SCAN_gap_without_the_coupling_eV": 0.8, "r²SCAN_gap_with_the_coupling_eV": 0.8, "valence_top_at": "near k = (0.06, 0, −0.47)", "conduction_bottom_at": "near k = (0.34, 0.52, −0.38)", "valence_spin_splitting_meV": 0, "valence_spin_splitting_coefficient_α_eV_Å": 0, "conduction_spin_splitting_meV": 0, "conduction_spin_splitting_coefficient_α_eV_Å": 0}, "ground_state": {"method": "r²SCAN+rVV10", "program": "dft", "energy_above_hull_meV_per_atom": 57, "magnetic_order": "none"}, "notes_on_the_results": {"notes": ["Without the coupling, neither edge is a threefold level that lies clear of the other bands, so no split-off energy is given."]}, "run_times": {"this_property": ["r²SCAN single point (8 atoms, 48 k-points): 11 s on 4 vCPUs (AMD EPYC).", "r²SCAN single point (8 atoms, 180 k-points): 7 s on 16 vCPUs (AMD EPYC).", "r²SCAN single point with band energies, 2 runs (8 atoms, 96 k-points): 6 s (bands at 84 k-points) and 9 s (bands at 303 k-points) on 16 vCPUs (AMD EPYC).", "r²SCAN single point with band energies (8 atoms, 96 k-points, bands at 30 k-points): 18 s on 4 vCPUs (AMD EPYC).", "r²SCAN+SOC single point with band energies (8 atoms, 80 k-points, with a search for the band edges over many further k-points): 3.1 min on 16 vCPUs (AMD EPYC).", "Together these used 57 vCPU-minutes."]}}